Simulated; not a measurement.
{"formula": "AuSn4As2", "space_group": "P-1", "property": "optical response and colour of a metal", "method": {"name": "r²SCAN+rVV10", "program": "dft", "known_error": "In our tests on 21 metals, its reflectance near 633 nm missed the measured one by 4 percentage points in the median, but by 19 to 28 in copper, TiN and AuAl₂, and in an earlier test by 38 in VN."}, "notes": ["The spectrum is that of independent particles, without local fields or spin–orbit coupling. The free electrons' damping isn't calculated, but taken as 0.1 eV. The transitions between bands are smeared by 0.1 eV, and their lifetimes, which would smooth peaks and dips, are left out.", "A reflectance is a flat surface's at normal incidence, and the colour is that of its mirror reflection in daylight. They and ε are means over polarisations. The film is free-standing and has that mean ε, and the sunlight is AM1.5G. The sphere is far smaller than the wavelength, and a value for a range is a mean over photon energy.", "The lowest plasmon is taken as the first energy at which ε₁ rises through zero with an ε₂ under 2, or under 5 if that zero is sharp. The strongest peak of energy loss can lie far higher. Over 8 eV ε₁ often grazes zero, so the plasmon can be many eV wide, and another zero could have counted. Its energy hasn't been tested against measurement."], "structure": {"cell": {"a": 4.255, "b": 6.599, "c": 6.951, "alpha": 102.98, "beta": 99.07, "gamma": 106.59}, "sites": [["Au", "1a", 0, 0, 0], ["Sn", "2i", 0.1568, 0.2034, 0.4165], ["Sn", "2i", 0.3805, 0.7058, 0.9971], ["As", "2i", 0.1916, 0.6072, 0.3331]], "relaxed_in": "r²SCAN+rVV10", "starting_structure": "a calculated one from the Alexandria database"}, "values": {"unscreened_plasma_energy_of_free_electrons_eV": 5.25, "least_unscreened_plasma_energy_over_polarisations_eV": 4.63, "polarisation_of_plasmon_and_onset": "in the direction in which the crystal conducts best", "lowest_plasmon_eV": 14.31, "interband_onset_eV": null, "reflectance_percent": {"450 nm": 63, "550 nm": 66, "633 nm": 67, "650 nm": 68}, "permittivity_at_633_nm": {"ε1": -11, "ε2": 26}, "interband_ε2": {"0.5 eV": 79, "0.75 eV": 64, "1 eV": 53, "1.25 eV": 43, "1.5 eV": 36, "2 eV": 25, "3 eV": 15, "5 eV": 5.9}, "plasmonic_quality_−ε1/ε2_at_633_nm": 0.43, "colour_CIELAB": {"L*": 85, "a*": 0, "b*": 2, "C*": 2}, "sunlight_absorbed_by_an_opaque_piece_percent": 31, "daylight_through_a_10_nm_film_percent": 17, "width_of_hyperbolic_range_eV": 0.0, "absorption_of_a_small_sphere_in_water_um2_per_um3": {"400 to 700 nm": 12, "700 to 1350 nm": 3.3}, "mean_interband_ε2_from_800_to_2500_nm": 53}, "ground_state": {"method": "r²SCAN+rVV10", "program": "dft", "energy_above_hull_meV_per_atom": 102, "magnetic_order": "none"}, "notes_on_the_results": {"notes": ["The free electrons' plasma energy is 5.25 eV (5.9 at 56° from a, 5.2 at 23° from b and 4.6 at 27° from c). The plasmon is given for light polarised in the direction in which the crystal conducts best. With the transitions between bands, the lowest plasmon lies at 14.31 eV, where that polarisation's ε₁ rises through zero and ε₂, with the free electrons' part, is 0.50.", "For light polarised in the direction in which the crystal conducts best, the ε₂ of the transitions between bands is already over 1 at 0.3 eV, the lowest energy that is looked at, so no onset is given. A clear window, in which it stays under 1 just above the plasmon, is looked for only where the plasmon lies under 5 eV.", "At 633 nm, depending on the polarisation, the reflectance runs from 65 to 71%, a contrast of 5 points by the unrounded values.", "The absorption of a small sphere of it in water has no strong, clear peak between 0.5 and 5 eV, but rises to 84 μm² per μm³ by 5 eV. The sphere's plasmon needs ε₁ near −3.5 and a small ε₂."]}, "run_times": {"this_property": ["r²SCAN+rVV10 single point with independent-particle optics (7 atoms, 360 k-points, 90-point k-mesh for the optics, 104 bands, k·p interpolation between the k-points): 39 s on 16 vCPUs (AMD EPYC)."]}}